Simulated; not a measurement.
{"film": "Ru", "face": "Ru(10-11)", "precursor": "Ru(acac)3", "co_reactants": ["NH3"], "abbreviations": {"Hacac": "acetylacetone (enol), C5H8O2", "acac": "acetylacetonate, C5H7O2"}, "about": "A calculated cycle of thermal atomic layer deposition (ALD), in growth on one face of the film itself, so it says nothing of nucleation on another material. Its values are calculated, and use a measurement only where they say so. The precursor and the process may never have been tried, and volatility wasn't calculated. * marks an adsorbed species, (g) a gas and (s) a solid. Formulas show which atoms are joined, and no multiple bonds.", "caveat": "In rev-vdW-DF2's tests of this slab with Cl, CO and an adatom, a finer k-mesh than the energies' moved an energy of adsorption by up to 0.02 eV (1.0%), a wider cell (where the site was the same) by 0.008 eV (0.4%), and more held layers by 0.09 eV (4.8%), where the percentages are of those energies' mean size.", "series": ["Thermal ALD on Ru(10-11) with NH3, in which the metal's precursor changes", "Thermal ALD on Ru(10-11) from Ru(acac)3, in which the co-reactant changes", "Thermal ALD from Ru(acac)3 and NH3, in which the film or its face changes"], "conditions": "Ru(acac)3 at 10 Pa for 2 s, then NH3 at 100 Pa for 10 s, each followed by 5 s in vacuum.", "method": {"slab": "The slab was cut from the crystal at rev-vdW-DF2's lattice (a = 2.711, c = 4.276 Å), and is 6.5 Å thick, with its lowest 50% of atoms held. In rev-vdW-DF2 its surface energy is 10% above that of the lowest face that was tried, (0001).", "dft": "Plane-wave PAW DFT in our DFT code. Each adsorbed fragment and each step was calculated alone on a slab about 11 to 14 Å wide. Learned potentials proposed poses and paths, and rev-vdW-DF2 gave the structures and the adsorbates' harmonic vibrations. r²SCAN+rVV10, optB88-vdW and RPBE are single points on those. optB88-vdW is close kin to rev-vdW-DF2, so their agreement shows little. RPBE has no dispersion, and can leave a molecule unbound on those structures, which acts as a false barrier to its landing, so its kinetics means little for bulky precursors.", "network": "The steps were listed by rule: the loss of each ligand, the scissions of small fragments, chosen transfers of H and of ligands, and the ways to volatile products. A step outside that list may be faster. A metal complex or silane that any of our cycles doses is taken only in the pose in which it lands, even where a step makes it on the face. Some have a form that is lower by 0.2 to about 2 eV, so such a step can be far too slow. A larger ligand breaks down only by the one or two routes that a rough search with the learned potential PET-MAD found easiest, and takes H in one order. That choice matters: for one Ru precursor, adding other cycles' carbon fragments cut the growth 7 to 600 times, and the precursor's own deposition thousands of times.", "rates": "Harmonic transition-state theory, on the adsorbates' own modes less a saddle's lowest, with those under 50 cm⁻¹ raised to that, and ideal gases with their full entropy. There's no tunnelling, and equivalent paths count once. Diffusion and a molecule's landing in its adsorbed state are assumed to have no barrier. An atom joins or leaves a solid, with no barrier, as a bare adatom. On a flat face a lone one usually lies well above the solid, so the last ligand may leave more easily at a real step or island. A metal atom can also do so with one of the face's O, as at a kink, and in a further run with one halogen. Either can give etching, which may or may not be real. Where DFT's layers of a compound film's own elements, or of Al or Zn, gather into islands, atoms also pass straight between those and the solids, which can speed etching as well as growth, though a step's values are a lone adatom's. Other atoms first have to leave theirs.", "simulation": "Our own mean-field rate equations, with 15 sites a nm² and nothing fitted to measurements, ran from the clean face for up to 100 cycles. Residues can go on building up for thousands, so even a growth that isn't marked as still changing may later fall, or stop. By-products never return, one with a metal, Si or B but no C or H leaves no faster than its vapour pressure in that functional allows (where it isn't also a reactant, and the calculated solids and 100 Pa of O2 can make it up; RPBE's is often many powers of ten above the others', and can give false etching), and the face keeps its structure. In a cycle, residues stay on top and block the face, and a solid that their chemical potentials favour is only noted. The precursor was also run by itself, on the steps that all its cycles on this face share, and once more with its metal's carbides, nitrides, oxides and phosphides free to grow and one atomic layer of the film within reach. Any carbon of its own can also become graphite, with no barrier, in a third such run, and in no other. In those three its own O, and its N except on a nitride, are crowded as its other fragments are. No other solid has a surface of its own, so the model can miss the growth of an oxide that ends a real window. The cycles ended sooner only where they repeated exactly, or were very slow to integrate. Any others are marked as still changing if their deposit varied by over 5% plus 0.005 atoms a nm² in the last 30, unless they swing. A swing's mean can depend on the time steps. Bare foreign adatoms that are under 1e-20 a site name no solid, unless the face also holds islands of them, or bare carbon chains.", "crowding": "A fragment's binding weakens as in DFT's layers of it, or of one with the same two or more atoms other than H, and steeply beyond the densest, which a small cell can make too sharp for a large ligand. Any other, and NH3, is raised by the layer's spreading pressure times its van der Waals footprint, and if it's volatile by at most its binding. Any attraction in DFT's layers is left out, unless single atoms gather into islands. A gas with a calculated vapour pressure counts as volatile above 1e-4 Pa, a sharp switch that can itself start or stop the growth. Only this cycle's own layers lend their curves, so another cycle on this face may crowd the same fragment differently. A molecule that may lie on top of the layer takes almost no room, so one that evaporates slowly can pile up past a layer. A metal complex's saddle is raised as its reactants are, and any other by the mean of its two sides. There are no hydrogen bonds between unlike species, so NH3 and H2O are hindered too much. In 5678 of our rev-vdW-DF2 calculations of a fragment or a saddle in a layer of another, made after this rule was chosen, the mean rise was 0.52 eV, and 0.80 eV by this rule, whose mean error was 0.50 eV (77% of the rises' mean size). 40% of those layers were of O, CO, Cl or F, and 75% on pure metals. A full layer can jam, since a step's products need their whole size in it, which can give a false lack of growth. Growth can be very sensitive to those sizes: making one residue 7% smaller cut one cycle's a hundredfold, and giving fragments that differ only in H their own sizes, in place of one, moved some onsets by over 200 K, in several functionals alike. The model also assumes that H crowds only H, that bare metal atoms crowd only each other, that a co-reactant's own O, N, halogen, Si, B, Al or Zn species crowd only each other (but for O beside a halide or oxide precursor), and that all the rest crowd each other. In DFT's layers those groups do crowd each other. The assumption stands in for a real layer's defects and for reactions on top of it, so the groups' amounts can add up to more than a real face holds. One further run has a single group. Where a layer was calculated in two cells, and its lone fragment binds more strongly in the wider one than in the narrower, that gain is left out, as is any smaller repulsion."}, "checks_against_measurements": ["This model missed our pass mark against published processes (70% of each outcome right, and temperatures within 50 K, better than guessing their median and 75% in order). So did an earlier version, whose cases guided its changes. It ran at its own doses, on flat faces, and is fitted to no case, but wasn't built blind to any. Growth counted, self-limited or not, at any temperature that the paper tried, unless one foreign solid stayed favoured. The figures are rev-vdW-DF2's. Its new cases are too few for a pass. Of 6 processes that grew the metal, it grew it in 3, but all of those are just old cases with one more dose. In 6 that grew an oxide or a nitride, it grew no metal, but nothing else either. For 7 precursors, its temperatures of decomposition were a mean 219 K from the published ones (42% of the absolute temperature; +162 K with its sign), or 120 K (23%; +40 K) if their carbon can become graphite, against 85 K for guessing their median. Many of the published ones are only upper bounds, and one is disputed. On the old cases, which are no test of the changes, it grew the metal in 19 of the 24 that did (RPBE in 4, and rev-vdW-DF2 in 2 if every adsorbate crowds every other), and wrongly in 3 of the 11 that didn't. It was off by 78 K (16%; +58 K) in 18 lowest reported temperatures of growth, against 47 K for guessing, and by 267 K (50%; +255 K) in 8 of decomposition, or 126 K (24%; +37 K) with graphite, against 86 K. Temperatures outside 50 to 650 °C count as those ends, and without graphite 9 of the 15 precursors didn't decompose below 650 °C. Most of the processes that grew the metal burn the ligands of Ru, Rh or Ir, and none confirms the model's growth from a chloride, or of a silicide or an aluminide.", "The model also missed our pass mark on published processes for Co, Cu, Ni, Pt, W and four nitrides, with no silicide or aluminide among them. They were listed beforehand, but the model was then changed after runs on closely related cycles, and a few weren't calculated. In rev-vdW-DF2 it grew the metal in 13 of 15 that did (7 if every adsorbate crowds every other, and 4 in RPBE), though two of those were only a Cu precursor's own decomposition. The count stayed at 13 until more of nitrogen's steps were added, which made it 14, but that came after these results had been seen, so the gain is no test. It grew the metal in just 2 of 12 more that had been set aside as poorer tests. It grew a conducting nitride in 2 of 10 that did, and only from 450 °C. Of 28 that gave an oxide, another nitride or nothing, it wrongly grew the conductor in 11 (4 with that crowding), and nothing in 14. With O₂ or O₃ as the only co-reactant, all 12 processes of Co, Cu, Ni and W really gave oxides, but it gave the metal in 7. It was off by a mean 122 K (23% of the absolute temperature; +89 K with its sign) in 11 lowest reported temperatures of growth, most of all on the nitrides, against 79 K for guessing their median. In 11 temperatures of decomposition, many only bounds and none on Cu or Ni, it was off by 264 K (51%; +264 K), or 135 K (26%; +84 K) with graphite, against 66 K. Those figures count as 650 °C the 2 that didn't grow below that, and the 7 that didn't decompose (1 with graphite).", "Against the tabulated enthalpies of 26 whole reactions of 12 precursors (halides, carbonyls and RuO₄), for each molecule of precursor, the mean absolute error was 1.57 eV (47% of the mean size) in rev-vdW-DF2, 1.59 (47%) in r²SCAN+rVV10, 1.94 (57%) in optB88-vdW and 1.76 (52%) in RPBE. Every one was too far uphill in every method, so the methods' spread doesn't show this error. VASP repeated three of them in all but RPBE, and was a further 0.05 to 0.36 eV uphill (2% to 13% of the error). In rev-vdW-DF2, 93 differences between them of over 0.3 eV (5.1 on average) were 15% off, and 95% had the right sign. So rev-vdW-DF2 missed our pass mark (0.5 eV and 15%). For 3 that burn two precursors' ligands, the mean absolute error was 5.53 eV (8.9% of the mean size) in rev-vdW-DF2, 4.46 (7.1%) in r²SCAN+rVV10, 5.67 (9.1%) in optB88-vdW and 4.88 (7.8%) in RPBE. So rev-vdW-DF2 missed our pass mark (the same).", "Against 15 barriers of small molecules on Ru, Rh, Ir and NiAl, derived from measurements (three are those of functionals that match molecular beams, one of them RPBE), the mean absolute error was 0.41 eV (46% of the mean size) in rev-vdW-DF2, 0.50 (55%) in r²SCAN+rVV10, 0.35 (39%) in optB88-vdW and 0.16 (18%) in RPBE. On average rev-vdW-DF2 put the 7 from the gas 0.56 eV (77%) too low, the 5 splittings on the surface 0.29 eV (31%) too low and the 3 recombinations 0.28 eV (22%) too high. In rev-vdW-DF2, 29 differences between them of over 0.2 eV (0.87 on average) were 58% off, and 86% had the right sign. So rev-vdW-DF2 missed our pass mark (0.2 eV and 25%, with differences under 50% off and 85% right in sign). RPBE met it. Trends between faces are barely tested. No measured case had a halogen, a precursor or a large ligand, or was on Mo or a silicide.", "Against 9 binding energies of H, O and small molecules on Ru, Rh and Ir, derived from measurements, the mean absolute error was 0.33 eV (29% of the mean size) in rev-vdW-DF2, 0.49 (43%) in r²SCAN+rVV10, 0.33 (29%) in optB88-vdW and 0.29 (25%) in RPBE. In rev-vdW-DF2, all of them were too strong. RPBE's error is mostly that of NH₃ and two alkanes, which it binds too weakly or not at all. In rev-vdW-DF2, 7 differences between them of over 0.2 eV (0.61 on average) were 25% off, and 100% had the right sign. So rev-vdW-DF2 missed our pass mark (0.2 eV and 25%, with differences under 50% off and 85% right in sign). Trends between faces are barely tested. No measured case had a halogen, a precursor or a large ligand, or was on Mo or a compound."], "this_network": {"fragments": 76, "steps": {"with a saddle": 111, "with no saddle on their lowest proposed path": 2, "with an estimated top": 2}, "layers": 17}, "how_steps_are_given": "Each functional's list is the reaction energy and the barrier (electronic, in eV), and log10 of the rate constant per second at 200, 300 and 400 °C. All are for the bare face, and count from reactants that lie apart, so crowding changes them. A rate is the constant times each reactant's coverage, and a landing's is for one site at its dose's pressure. The bonds and the prefactor are rev-vdW-DF2's, and the prefactor goes with the electronic barrier at 300 °C. The lists of fastest steps rank only scissions, chosen transfers and desorption, and not additions or most other reverse steps, which may be faster.", "cycle": {"simulation": "rev-vdW-DF2's at 375 °C", "outcome": "self-limited growth", "its last cycle's balance for each Ru atom, to two figures, without traces but with side reactions, which an endless supply of gas can make huge": "Ru(acac)3(g) + 170 NH3(g) → Ru(s) + 9 HCN(g) + 6 CO(g) + 260 H2(g) + 82 N2(g)", "route": "One closed route along that cycle's net flows, for one unit of Ru. Others run beside it, so its net reaction needn't be the balance.", "net": {"reaction": "Ru(acac)3(g) + 9 NH3(g) → Ru(s) + 9 HCN(g) + 6 CO(g) + 39/2 H2(g)", "electronic energy, and free energy at 200, 300 and 400 °C with each gas at 1 bar, in eV": {"rev-vdW-DF2": [28.34, 7.37, 4.01, 0.61], "r²SCAN+rVV10": [31.78, 10.8, 7.44, 4.04], "optB88-vdW": [27.25, 6.27, 2.91, -0.49], "RPBE": [25.15, 4.17, 0.81, -2.59]}, "agreement": "The functionals agree on the sign at 300 °C, where they differ by up to 6.63 eV, or 175% of its mean size.", "by_other_methods": {"about": "Enthalpy at 298 K, partly from measurement. The gases and the solid's free atoms are in each method, in Gaussians, with rev-vdW-DF2's vibrations. The atoms condense by their elements' measured enthalpies of sublimation (CRC Handbook, 2000), and a compound forms from its elements in rev-vdW-DF2. It has no spin–orbit coupling, whose lowering of a heavy atom would put deposition further downhill. No rate or simulation uses it. Against the tabulated enthalpies of 12 reductions of gaseous halides and oxides by H₂, the mean absolute error was 0.46 eV (20% of the mean size) in ωB97M-V, 0.55 (23%) in ωB97M(2) and 0.35 (15%) in CCSD(T). So ωB97M-V missed our pass mark (0.5 eV and 15%). On the 26 reactions by which the slabs' methods were checked, the mean absolute error was 0.72 eV (21% of the mean size) in ωB97M-V, 0.85 (25%) in ωB97M(2) and 0.32 (9.4%) in CCSD(T). On the 3 that burn ligands, the mean absolute error was 1.68 eV (2.7% of the mean size) in ωB97M-V, 1.68 (2.7%) in ωB97M(2) and 0.32 (2.1%) in CCSD(T) (on the 1 that gave a value). No scored case had Rh or Ir.", "enthalpy_at_25_°C_eV": {"ωB97M-V": 22.15, "ωB97M(2)": 21.46}}}, "doses": [{"dose": "Ru(acac)3", "sum": "Ru(acac)3(g) → Ru(s) + 3 CHCC* + 6 CO(g) + 9 H2(g)", "steps": [{"step": "Ru(acac)3(g) → Ru(acac)3*", "rev-vdW-DF2": [-5.55, 0.0, 3.6, 3.6, 3.5], "r²SCAN+rVV10": [-6.45, 0.0, 3.6, 3.6, 3.5], "optB88-vdW": [-5.32, 0.0, 3.6, 3.6, 3.5], "RPBE": [-0.76, 0.0, 1.8, 0.2, -0.9]}, {"step": "Ru(acac)3* → Ru(CH3C(O)CHC(CH2)O)(acac)2* + H*", "rev-vdW-DF2": [-0.68, 0.08, 12.5, 12.6, 12.6], "r²SCAN+rVV10": [-0.75, 0.09, 12.4, 12.5, 12.5], "optB88-vdW": [-0.67, 0.11, 12.2, 12.3, 12.4], "RPBE": [-0.65, 0.13, 12.0, 12.1, 12.2], "bonds_at_the_saddle": "C–H 1.44 Å", "log10_prefactor": 13.3}, {"step": "Ru(CH3C(O)CHC(CH2)O)(acac)2* → Ru(acac)2* + CH3C(O)CHC(CH2)O*", "rev-vdW-DF2": [-0.72, 1.1, 2.3, 4.3, 5.7], "r²SCAN+rVV10": [-0.7, 1.15, 1.7, 3.9, 5.4], "optB88-vdW": [-0.5, 1.1, 2.3, 4.3, 5.7], "RPBE": [-0.28, 0.94, 4.0, 5.7, 7.0], "bonds_at_the_saddle": "Ru–O 2.45 Å", "log10_prefactor": 14.0}, {"step": "Ru(acac)2* → Ru(CH3C(O)CHC(CH2)O)(acac)* + H*", "rev-vdW-DF2": [-0.72, 0.08, 12.0, 12.0, 12.0], "r²SCAN+rVV10": [-0.94, 0.0, 13.0, 13.1, 13.1], "optB88-vdW": [-0.67, 0.16, 11.2, 11.3, 11.4], "RPBE": [-0.39, 0.41, 8.5, 9.1, 9.5], "bonds_at_the_saddle": "C–H 1.41 Å", "log10_prefactor": 12.7}, {"step": "Ru(CH3C(O)CHC(CH2)O)(acac)* → Ru(acac)* + CH3C(O)CHC(CH2)O*", "rev-vdW-DF2": [-0.5, 1.49, 0.1, 2.8, 4.7], "r²SCAN+rVV10": [-0.37, 1.6, -1.1, 1.8, 3.8], "optB88-vdW": [-0.53, 1.46, 0.3, 3.0, 4.9], "RPBE": [-0.89, 1.07, 4.5, 6.4, 7.8], "bonds_at_the_saddle": "Ru–O 2.93 Å", "log10_prefactor": 15.8}, {"step": "Ru(acac)* → Ru(CH3C(O)CHC(CH2)O)* + H*", "rev-vdW-DF2": [-0.56, 0.2, 11.9, 12.1, 12.2], "r²SCAN+rVV10": [-0.67, 0.14, 12.6, 12.7, 12.7], "optB88-vdW": [-0.4, 0.34, 10.5, 10.9, 11.2], "RPBE": [-0.41, 0.31, 10.8, 11.1, 11.4], "bonds_at_the_saddle": "C–H 1.49 Å", "log10_prefactor": 13.9}, {"step": "Ru(CH3C(O)CHC(CH2)O)* → Ru* + CH3C(O)CHC(CH2)O*", "rev-vdW-DF2": [-0.29, 0.74, 5.7, 7.0, 7.9], "r²SCAN+rVV10": [-0.27, 0.74, 5.7, 7.0, 7.9], "optB88-vdW": [-0.32, 0.74, 5.8, 7.1, 8.0], "RPBE": [-0.18, 0.8, 5.1, 6.5, 7.5], "bonds_at_the_saddle": "Ru–O 2.81 Å", "log10_prefactor": 13.5}, {"step": "CH3C(O)CHC(CH2)O* → CH2C(O)CHC(CH2)O* + H*", "times": "3", "rev-vdW-DF2": [-0.51, 0.26, 11.1, 11.4, 11.6], "r²SCAN+rVV10": [-0.65, 0.2, 11.8, 12.0, 12.1], "optB88-vdW": [-0.42, 0.36, 10.1, 10.6, 10.9], "RPBE": [-0.29, 0.44, 9.2, 9.8, 10.3], "bonds_at_the_saddle": "C–H 1.43 Å", "log10_prefactor": 13.7}, {"step": "CH2C(O)CHC(CH2)O* → CH2C(O)CHC(CH)O* + H*", "times": "3", "rev-vdW-DF2": [0.13, 0.85, 5.8, 7.1, 8.1], "r²SCAN+rVV10": [0.07, 0.87, 5.7, 7.0, 8.0], "optB88-vdW": [0.28, 0.98, 4.5, 6.0, 7.1], "RPBE": [0.34, 1.03, 3.9, 5.5, 6.7], "bonds_at_the_saddle": "C–H 1.60 Å", "log10_prefactor": 14.6}, {"step": "CH2C(O)CHC(CH)O* → CH2C(O)CHC(C)O* + H*", "times": "3", "rev-vdW-DF2": [-0.41, 0.46, 9.4, 10.2, 10.7], "r²SCAN+rVV10": [-0.53, 0.46, 9.4, 10.1, 10.6], "optB88-vdW": [-0.31, 0.49, 9.1, 9.9, 10.4], "RPBE": [-0.37, 0.21, 12.1, 12.3, 12.5], "bonds_at_the_saddle": "C–H 1.53 Å", "log10_prefactor": 14.2}, {"step": "CH2C(O)CHC(C)O* → CH2C(CH)O* + CCO*", "times": "3", "rev-vdW-DF2": [0.07, 1.1, 3.1, 5.1, 6.5], "r²SCAN+rVV10": [0.18, 1.29, 1.1, 3.4, 5.1], "optB88-vdW": [-0.02, 1.06, 3.5, 5.4, 6.8], "RPBE": [-0.39, 0.83, 6.0, 7.5, 8.6], "bonds_at_the_saddle": "C–C 2.11 Å", "log10_prefactor": 14.8}, {"step": "CH2C(CH)O* → CH2C(C)O* + H*", "times": "3", "rev-vdW-DF2": [-0.49, 0.4, 10.2, 10.8, 11.2], "r²SCAN+rVV10": [-0.64, 0.34, 10.8, 11.3, 11.6], "optB88-vdW": [-0.34, 0.51, 9.0, 9.8, 10.3], "RPBE": [-0.38, 0.38, 10.4, 11.0, 11.4], "bonds_at_the_saddle": "C–H 1.48 Å", "log10_prefactor": 14.3}, {"step": "CH2C(C)O* → CCO* + CH2*", "times": "3", "rev-vdW-DF2": [-0.26, 0.67, 7.8, 9.0, 9.8], "r²SCAN+rVV10": [-0.2, 0.8, 6.5, 7.8, 8.8], "optB88-vdW": [-0.26, 0.69, 7.6, 8.8, 9.6], "RPBE": [-0.56, 0.44, 10.3, 11.0, 11.5], "bonds_at_the_saddle": "C–C 1.96 Å", "log10_prefactor": 14.9}, {"step": "CCO* → CO* + C*", "times": "6", "rev-vdW-DF2": [-0.98, 0.49, 8.1, 8.9, 9.5], "r²SCAN+rVV10": [-1.14, 0.44, 8.6, 9.3, 9.8], "optB88-vdW": [-0.84, 0.61, 6.8, 7.8, 8.6], "RPBE": [-0.78, 0.59, 7.0, 8.0, 8.7], "bonds_at_the_saddle": "C–C 1.67 Å", "log10_prefactor": 13.2}, {"step": "CO* → CO(g)", "times": "6", "rev-vdW-DF2": [2.19, 2.19, -6.9, -2.9, -0.2], "r²SCAN+rVV10": [2.37, 2.37, -8.8, -4.5, -1.5], "optB88-vdW": [2.07, 2.07, -5.6, -1.8, 0.7], "RPBE": [1.63, 1.63, -0.9, 2.0, 4.0], "log10_prefactor": 16.3}, {"step": "CH2* → CH* + H*", "times": "3", "rev-vdW-DF2": [-0.92, 0.11, 12.5, 12.6, 12.7], "r²SCAN+rVV10": [-1.02, 0.1, 12.6, 12.7, 12.8], "optB88-vdW": [-0.86, 0.16, 12.0, 12.2, 12.3], "RPBE": [-0.84, 0.17, 11.9, 12.1, 12.2], "bonds_at_the_saddle": "C–H 1.45 Å", "log10_prefactor": 13.6}, {"step": "CH* + C* → CHC*", "times": "3", "rev-vdW-DF2": [1.05, 1.58, -3.8, -0.8, 1.3], "r²SCAN+rVV10": [1.2, 1.72, -5.2, -2.0, 0.2], "optB88-vdW": [0.97, 1.55, -3.5, -0.6, 1.4], "RPBE": [0.96, 1.52, -3.1, -0.3, 1.7], "bonds_at_the_saddle": "C–C 1.92 Å", "log10_prefactor": 13.1}, {"step": "CHC* + C* → CHCC*", "times": "3", "rev-vdW-DF2": [0.85, 1.76, -5.8, -2.5, -0.2], "r²SCAN+rVV10": [0.99, 1.86, -6.8, -3.3, -0.9], "optB88-vdW": [0.73, 1.76, -5.8, -2.5, -0.2], "RPBE": [0.79, 1.75, -5.6, -2.3, -0.1], "bonds_at_the_saddle": "C–C 1.82 Å", "log10_prefactor": 13.0}, {"step": "2 H* → H2*, with no saddle by assumption", "times": "9", "note": "Many starts of H2* fell apart as they relaxed on the learned potential PET-MAD, so the simulation lets it split and rejoin with no saddle, beside any path that has one. DFT didn't test that.", "reaction_energy_eV": {"rev-vdW-DF2": 0.81, "r²SCAN+rVV10": 0.92, "optB88-vdW": 0.74, "RPBE": 0.74}}, {"step": "H2* → H2(g)", "times": "9", "rev-vdW-DF2": [0.53, 0.53, 9.0, 9.9, 10.5], "r²SCAN+rVV10": [0.68, 0.68, 7.4, 8.6, 9.4], "optB88-vdW": [0.47, 0.47, 9.6, 10.4, 10.9], "RPBE": [0.32, 0.32, 11.3, 11.8, 12.1], "log10_prefactor": 14.6}, {"step": "Ru* → Ru(s)", "reaction_energy_eV": {"rev-vdW-DF2": -0.82, "r²SCAN+rVV10": -0.86, "optB88-vdW": -0.75, "RPBE": -0.7}}]}, {"dose": "NH3", "sum": "3 CHCC* + 9 NH3(g) → 9 HCN(g) + 21/2 H2(g)", "steps": [{"step": "CHCC* → CHC* + C*", "times": "3", "rev-vdW-DF2": [-0.85, 0.91, 3.7, 5.3, 6.5], "r²SCAN+rVV10": [-0.99, 0.87, 4.2, 5.7, 6.8], "optB88-vdW": [-0.73, 1.04, 2.4, 4.3, 5.6], "RPBE": [-0.79, 0.96, 3.2, 4.9, 6.1], "bonds_at_the_saddle": "C–C 1.82 Å", "log10_prefactor": 13.4}, {"step": "NH3(g) → NH3*", "times": "9", "rev-vdW-DF2": [-1.22, 0.0, 5.3, 5.2, 5.2], "r²SCAN+rVV10": [-1.32, 0.0, 5.3, 5.2, 5.2], "optB88-vdW": [-1.22, 0.0, 5.3, 5.2, 5.2], "RPBE": [-0.73, 0.0, 5.3, 5.2, 5.2]}, {"step": "CHC* → CH* + C*", "times": "3", "rev-vdW-DF2": [-1.05, 0.52, 7.7, 8.6, 9.2], "r²SCAN+rVV10": [-1.2, 0.52, 7.7, 8.6, 9.2], "optB88-vdW": [-0.97, 0.58, 7.0, 8.1, 8.8], "RPBE": [-0.96, 0.55, 7.3, 8.3, 9.0], "bonds_at_the_saddle": "C–C 1.92 Å", "log10_prefactor": 13.2}, {"step": "NH3* → NH2* + H*", "times": "9", "rev-vdW-DF2": [-0.46, 0.87, 4.3, 5.6, 6.5], "r²SCAN+rVV10": [-0.56, 0.86, 4.4, 5.7, 6.6], "optB88-vdW": [-0.41, 0.93, 3.6, 5.0, 6.1], "RPBE": [-0.27, 1.05, 2.3, 4.0, 5.2], "bonds_at_the_saddle": "N–H 1.40 Å", "log10_prefactor": 13.3}, {"step": "NH2* → NH* + H*", "times": "9", "rev-vdW-DF2": [-0.64, 0.71, 7.3, 8.4, 9.1], "r²SCAN+rVV10": [-0.74, 0.71, 7.3, 8.3, 9.1], "optB88-vdW": [-0.54, 0.81, 6.3, 7.5, 8.4], "RPBE": [-0.46, 0.83, 6.0, 7.3, 8.2], "bonds_at_the_saddle": "N–H 1.40 Å", "log10_prefactor": 14.6}, {"step": "CH* → C* + H*", "times": "3", "rev-vdW-DF2": [-0.12, 0.9, 5.1, 6.6, 7.6], "r²SCAN+rVV10": [-0.23, 0.88, 5.3, 6.8, 7.8], "optB88-vdW": [-0.03, 1.01, 4.0, 5.7, 6.8], "RPBE": [-0.03, 0.97, 4.4, 6.0, 7.1], "bonds_at_the_saddle": "C–H 1.47 Å", "log10_prefactor": 14.5}, {"step": "NH* → H* + N*", "times": "9", "rev-vdW-DF2": [-0.03, 1.23, 1.7, 3.8, 5.2], "r²SCAN+rVV10": [-0.09, 1.28, 1.2, 3.3, 4.8], "optB88-vdW": [0.03, 1.25, 1.4, 3.5, 5.0], "RPBE": [-0.01, 1.16, 2.4, 4.4, 5.7], "bonds_at_the_saddle": "N–H 1.52 Å", "log10_prefactor": 14.5}, {"step": "C* + N* → CN*", "times": "9", "rev-vdW-DF2": [0.94, 2.12, -9.3, -5.4, -2.7], "r²SCAN+rVV10": [1.04, 2.25, -10.7, -6.6, -3.6], "optB88-vdW": [0.81, 2.11, -9.2, -5.3, -2.6], "RPBE": [0.79, 2.06, -8.7, -4.9, -2.2], "bonds_at_the_saddle": "C–N 1.76 Å", "log10_prefactor": 13.2}, {"step": "CN* + H* → HCN*", "times": "9", "rev-vdW-DF2": [0.34, 0.84, 4.1, 5.6, 6.8], "r²SCAN+rVV10": [0.49, 0.92, 3.2, 5.0, 6.2], "optB88-vdW": [0.28, 0.84, 4.1, 5.7, 6.8], "RPBE": [0.34, 0.85, 4.0, 5.6, 6.7], "bonds_at_the_saddle": "C–H 1.44 Å", "log10_prefactor": 13.0}, {"step": "HCN* → HCN(g)", "times": "9", "rev-vdW-DF2": [2.44, 2.44, -8.7, -4.2, -1.1], "r²SCAN+rVV10": [2.66, 2.66, -11.1, -6.2, -2.8], "optB88-vdW": [2.3, 2.3, -7.2, -3.0, 0.0], "RPBE": [1.6, 1.6, 0.3, 3.2, 5.2], "log10_prefactor": 17.2}, {"step": "2 H* → H2*, with no saddle by assumption", "times": "21/2", "values": "as above"}, {"step": "H2* → H2(g)", "times": "21/2", "values": "as above"}]}]}, "competing_reactions": {"fastest_steps_of_each_reactant_and_ligand": {"Ru(acac)3*": [{"step": "Ru(acac)3* → Ru(CH3C(O)CHC(CH2)O)(acac)2* + H*", "values": "as above"}, {"step": "Ru(acac)3* → Ru(acac)2* + acac*", "rev-vdW-DF2": [-0.85, 0.5, 7.7, 8.7, 9.4], "r²SCAN+rVV10": [-0.81, 0.67, 5.9, 7.3, 8.2], "optB88-vdW": [-0.61, 0.43, 8.5, 9.3, 9.9], "RPBE": [-0.41, 0.28, 10.1, 10.7, 11.1], "bonds_at_the_saddle": "Ru–O 2.78 Å", "log10_prefactor": 13.1}, {"step": "Ru(acac)3* + H* → Ru(acac)2* + Hacac*", "note": "Its top is the highest of several saddles.", "rev-vdW-DF2": [0.02, 1.47, -2.8, 0.0, 2.0], "r²SCAN+rVV10": [0.21, 1.73, -5.6, -2.3, 0.0], "optB88-vdW": [0.17, 1.42, -2.3, 0.4, 2.4], "RPBE": [0.31, 1.39, -2.0, 0.6, 2.5], "bonds_at_the_saddle": "Ru–O 2.03 Å, O–H 1.39 Å", "log10_prefactor": 12.9}, {"step": "Ru(acac)3* → Ru(acac)3(g)", "rev-vdW-DF2": [5.55, 5.55, -36.2, -25.6, -18.3], "r²SCAN+rVV10": [6.45, 6.45, -45.9, -33.6, -25.0], "optB88-vdW": [5.32, 5.32, -33.7, -23.6, -16.5], "RPBE": [0.76, 0.76, 13.0, 13.1, 13.1], "log10_prefactor": 23.1}], "NH3*": [{"step": "NH3* → NH2* + H*", "values": "as above"}, {"step": "NH3* → NH3(g)", "rev-vdW-DF2": [1.22, 1.22, 3.1, 5.1, 6.5], "r²SCAN+rVV10": [1.32, 1.32, 2.0, 4.2, 5.7], "optB88-vdW": [1.22, 1.22, 3.1, 5.1, 6.5], "RPBE": [0.73, 0.73, 8.3, 9.4, 10.2], "log10_prefactor": 15.8}, {"step": "NH3* + O* → NH2* + OH*", "rev-vdW-DF2": [0.13, 0.96, 2.7, 4.3, 5.4], "r²SCAN+rVV10": [0.05, 0.97, 2.6, 4.2, 5.3], "optB88-vdW": [0.14, 0.94, 3.0, 4.5, 5.6], "RPBE": [0.33, 1.02, 2.2, 3.8, 5.0], "bonds_at_the_saddle": "N–H 1.50 Å, H–O 1.08 Å", "log10_prefactor": 12.7}], "acac*": [{"step": "acac* → CH3C(O)CHC(CH2)O* + H*", "rev-vdW-DF2": [-0.56, 0.14, 12.3, 12.4, 12.5], "r²SCAN+rVV10": [-0.64, 0.14, 12.3, 12.4, 12.5], "optB88-vdW": [-0.55, 0.17, 11.9, 12.1, 12.3], "RPBE": [-0.52, 0.17, 12.0, 12.2, 12.3], "bonds_at_the_saddle": "C–H 1.50 Å", "log10_prefactor": 13.7}, {"step": "acac* + NH3* → Hacac* + NH2*", "rev-vdW-DF2": [0.4, 1.2, -0.1, 2.0, 3.6], "r²SCAN+rVV10": [0.46, 1.29, -1.0, 1.3, 2.9], "optB88-vdW": [0.37, 1.1, 1.0, 3.0, 4.3], "RPBE": [0.45, 1.11, 0.8, 2.8, 4.2], "bonds_at_the_saddle": "N–H 1.88 Å, O–H 1.02 Å", "log10_prefactor": 12.6}]}, "the_precursor_alone": {"about": "One dose and purge of the precursor on the clean face at 400 °C, in rev-vdW-DF2's simulation.", "gases_given_off_less_taken_up_per_nm2": {"H2(g)": 14, "CO(g)": 9.1, "Ru(acac)3(g)": -1.5, "CO2(g)": 0.1}, "left_on_each_nm2": {"CHCC*": 4.1, "C*": 0.94, "C2*": 0.34}, "one_of_its_routes": "Ru(acac)3(g) → Ru(s) + 3 CHCC* + 6 CO(g) + 9 H2(g)", "steps": [{"step": "Ru(acac)3(g) → Ru(acac)3*", "values": "as above"}, {"step": "Ru(acac)3* → Ru(CH3C(O)CHC(CH2)O)(acac)2* + H*", "values": "as above"}, {"step": "Ru(CH3C(O)CHC(CH2)O)(acac)2* → Ru(acac)2* + CH3C(O)CHC(CH2)O*", "values": "as above"}, {"step": "Ru(acac)2* → Ru(CH3C(O)CHC(CH2)O)(acac)* + H*", "values": "as above"}, {"step": "Ru(CH3C(O)CHC(CH2)O)(acac)* → Ru(acac)* + CH3C(O)CHC(CH2)O*", "values": "as above"}, {"step": "Ru(acac)* → Ru(CH3C(O)CHC(CH2)O)* + H*", "values": "as above"}, {"step": "Ru(CH3C(O)CHC(CH2)O)* → Ru* + CH3C(O)CHC(CH2)O*", "values": "as above"}, {"step": "CH3C(O)CHC(CH2)O* → CH2C(O)CHC(CH2)O* + H*", "times": "3", "values": "as above"}, {"step": "CH2C(O)CHC(CH2)O* → CH2C(O)CHC(CH)O* + H*", "times": "3", "values": "as above"}, {"step": "CH2C(O)CHC(CH)O* → CH2C(O)CHC(C)O* + H*", "times": "3", "values": "as above"}, {"step": "CH2C(O)CHC(C)O* → CH2C(CH)O* + CCO*", "times": "3", "values": "as above"}, {"step": "CH2C(CH)O* → CH2C(C)O* + H*", "times": "3", "values": "as above"}, {"step": "CH2C(C)O* → CCO* + CH2*", "times": "3", "values": "as above"}, {"step": "CCO* → CO* + C*", "times": "6", "values": "as above"}, {"step": "CO* → CO(g)", "times": "6", "values": "as above"}, {"step": "CH2* → CH* + H*", "times": "3", "values": "as above"}, {"step": "CH* + C* → CHC*", "times": "3", "values": "as above"}, {"step": "CHC* + C* → CHCC*", "times": "3", "values": "as above"}, {"step": "2 H* → H2*, with no saddle by assumption", "times": "9", "values": "as above"}, {"step": "H2* → H2(g)", "times": "9", "values": "as above"}, {"step": "Ru* → Ru(s)", "values": "as above"}]}, "by_thermodynamics": {"about": "Each reactant's most favourable overall reaction by itself or with the film, whatever its rate, among the calculated solids and this network's gases, by rev-vdW-DF2's free energy at 300 °C.", "Ru(acac)3": {"reaction": "Ru(acac)3(g) → Ru(s) + 27/4 C(s) + 3 CO2(g) + 21/4 CH4(g)", "electronic energy, and free energy at 200, 300 and 400 °C with each gas at 1 bar, in eV": {"rev-vdW-DF2": [-4.47, -9.47, -10.4, -11.32], "r²SCAN+rVV10": [-4.12, -9.11, -10.05, -10.97], "optB88-vdW": [-4.3, -9.3, -10.24, -11.15], "RPBE": [-5.27, -10.27, -11.2, -12.12]}, "agreement": "The functionals agree on the sign at 300 °C, where they differ by up to 1.15 eV, or 11% of its mean size."}, "NH3": {"reaction": "NH3(g) → 3/2 H2(g) + 1/2 N2(g)", "electronic energy, and free energy at 200, 300 and 400 °C with each gas at 1 bar, in eV": {"rev-vdW-DF2": [0.84, -0.01, -0.12, -0.24], "r²SCAN+rVV10": [0.99, 0.14, 0.03, -0.09], "optB88-vdW": [0.77, -0.08, -0.19, -0.31], "RPBE": [0.8, -0.05, -0.16, -0.28]}, "agreement": "The functionals disagree on the sign at 300 °C, where they differ by up to 0.22 eV, or 176% of its mean size."}}, "decomposition_in_the_gas": {"method": "Single points in Gaussian bases in our DFT code, on PBE0-D3(BJ) structures, for the single steps that a search with the learned potential OrbMol-v2 found likeliest. Saddles have transition-state theory's rates, and bonds that break without one a ceiling, from rejoining at every collision. The rates are for 10 Pa of the vapour in 100 Pa of N2, and are forward ones alone, so less is lost where the products rejoin. Surfaces, chains and routes of several steps aren't counted, and can be far faster. Against 5 measured rates of silanes' and aluminium alkyls' eliminations at high pressure, the rates were off by a mean factor of 18.1 in ωB97M-V, 19.8 in PBE0-D3(BJ) and 86.0 in r²SCAN-D4. As free-energy barriers, in ωB97M-V, 8 differences between them of over 0.2 eV (0.68 on average) were 29% off, and 100% had the right sign. So ωB97M-V missed our pass mark (tenfold, with differences under 50% off and 85% right in sign). No transition metal's rate was checked, nor the slowing at low pressure. These rates aren't in the simulation.", "Ru(acac)3": {"fastest_at_400_°C": "Ru(acac)3 → Ru(CH3C(O)CHCO)(acac)2 + CH3", "log10 of a ceiling on the calculated channels' forward rate per second at 200, 300 and 400 °C": {"ωB97M-V": [-11.2, -6.0, -2.2], "PBE0-D3(BJ)": [-10.8, -5.5, -1.7], "r²SCAN-D4": [-7.6, -3.1, 0.1], "ωB97M(2)": [-9.3, -4.5, -1.1]}}, "NH3": {"fastest_at_400_°C": "NH3 → NH2 + H", "log10 of a ceiling on the calculated channels' forward rate per second at 200, 300 and 400 °C": {"ωB97M-V": [-38.2, -29.6, -23.6], "PBE0-D3(BJ)": [-36.8, -28.6, -22.7], "r²SCAN-D4": [-36.3, -28.1, -22.3], "ωB97M(2)": [-38.4, -29.8, -23.8], "CCSD(T)": [-37.9, -29.4, -23.5]}}}}, "simulated_growth": {"about": "Simulated every 25 °C. Growth is the metal's atoms a nm² in the last cycle, and counts from 0.15. It's unlimited, as in chemical vapour deposition, if it's over 30 or if a dose of the precursor by itself still deposits over a quarter as much after 200 to 1,900 s of it, on the shared steps, which lack any traps or routes that this cycle's add. That deposit may then still be changing, by tenfold or more. What one reactant deposits otherwise is named at about that share, and etching is a net loss of the metal. Such rates assume an endless supply of gas. Self-limited growth needn't be saturated, since the cycle may clear the residues that stop a reactant by itself. A window is where growth is self-limited, the metal's share of the deposit is within 9 at.% of the film's, the precursor doesn't go on depositing with its residues, and no foreign solid is named. One is named only if it's favoured at the end of every dose (in unlimited growth, of the precursor's), among the elements and the incomplete set of compounds, nearly all binary, that were calculated. The face also has to hold over one atom a nm² of each of its foreign elements, even if only in whole ligands, so a solid may be favoured within a window too. Of several, the one that gains most for each of its atoms is named, though another may be more stable. All four functionals put every checked deposition from a halide, a carbonyl or RuO4 too far uphill, by about half of its enthalpy's mean size, so a lack of growth, or etching, may be false even where they agree.", "doubt": "As the precursor lands, a ligand already lets go of much of its hold on the metal, so its binding includes that, and its first barriers aren't those of the whole molecule. Whether a search finds such a form is partly chance, and can make similar precursors' binding differ by over 2 eV. The precursor's carbon has no sink in the model's main runs, so any that stays shuts the face, and limits the growth by assumption. A lack of deposition by the precursor alone, or a window's upper end, is therefore no sign that it's stable. In the other limit, if its carbon can also become graphite with no barrier, which may be too easy, the precursor alone first goes on depositing at 175 °C in rev-vdW-DF2. Only bare C atoms and chains become graphite, so any other fragments can jam the face, and delay that by over 100 K. Whether rev-vdW-DF2 has a window rests on which adsorbates are assumed to crowd each other.", "rev-vdW-DF2": {"outcomes": {"50 to 275 °C": "no growth of Ru, with solid C favoured", "300 to 325 °C": "self-limited growth, with solid C favoured", "350 to 650 °C": "self-limited growth"}, "°C": [100, 150, 200, 250, 300, 350, 400], "Ru in a cycle": [0, 0, 0, 0, 0.17, 1.2, 1.1], "Ru from the precursor alone, with no sink for its carbon": [0, 0.0075, 0.0053, 0, 0, 0, 0], "Ru from the precursor alone, if its residues can form solids, and its carbon graphite, with no barrier": [0, 0.069, 2.0, 38, 460, 3300, 20000], "C left in broken ligands by its first dose": [8.0, 9.6, 17, 16, 15, 15, 14], "at_275_°C_where_the_cycles_give_no_growth": {"left_on_each_nm2": {"N*": 8.4, "CHCC*": 4.9, "C*": 0.27, "CN*": 0.065}, "most_limiting_step": "C* + N* → CN*, in the dose and purge of NH3. Its barrier on the bare face is 2.12 eV. Made ten times faster both ways, it raises the growth a few cycles later from 0.031 to 0.32, the most of 21 tried that pile up no residue. Over the last 20 of 200 more cycles the mean growth is 0.32 with that haste, and 0.031 without."}}, "r²SCAN+rVV10": {"outcomes": {"50 to 300 °C": "no growth of Ru, with solid C favoured", "325 to 375 °C": "self-limited growth, with solid C favoured", "400 to 650 °C": "self-limited growth"}, "°C": [100, 150, 200, 250, 300, 350, 400], "Ru in a cycle": [0, 0, 0, 0, 0.046, 0.88, 1.2], "Ru from the precursor alone, with no sink for its carbon": [0, 0, 0, 0, 0, 0, 0], "Ru from the precursor alone, if its residues can form solids, and its carbon graphite, with no barrier": [0, 0.0056, 0.33, 5.3, 81, 720, 4800], "C left in broken ligands by its first dose": [6.1, 9.1, 11, 17, 14, 16, 15], "at_300_°C_where_the_cycles_give_no_growth": {"left_on_each_nm2": {"N*": 8.6, "CHCC*": 4.8, "C*": 0.24, "CN*": 0.22}, "most_limiting_step": "C* + N* → CN*, in the dose and purge of NH3. Its barrier on the bare face is 2.25 eV. Made ten times faster both ways, it raises the growth a few cycles later from 0.046 to 0.37, the most of 21 tried that pile up no residue. Over the last 20 of 200 more cycles the mean growth is 0.38 with that haste, and 0.046 without."}}, "optB88-vdW": {"outcomes": {"50 to 325 °C": "no growth of Ru, with solid C favoured", "350 to 375 °C": "self-limited growth, with solid C favoured", "400 to 650 °C": "self-limited growth"}, "°C": [100, 150, 200, 250, 300, 350, 400], "Ru in a cycle": [0, 0, 0, 0, 0.015, 0.91, 1.2], "Ru from the precursor alone, with no sink for its carbon": [0, 0, 0.0063, 0, 0, 0, 0], "Ru from the precursor alone, if its residues can form solids, and its carbon graphite, with no barrier": [0, 0.14, 2.0, 29, 380, 1600, 7700], "C left in broken ligands by its first dose": [8.0, 10, 17, 16, 16, 15, 15], "at_325_°C_where_the_cycles_give_no_growth": {"left_on_each_nm2": {"N*": 6.2, "CHCC*": 4.6, "C*": 0.58, "C2*": 0.079}, "most_limiting_step": "C* + N* → CN*, in the dose and purge of NH3. Its barrier on the bare face is 2.11 eV. Made ten times faster both ways, it raises the growth a few cycles later from 0.1 to 1.4, the most of 25 tried that pile up no residue. Over the last 20 of 200 more cycles the mean growth is 1.4 with that haste, and 0.1 without."}}, "RPBE": {"outcomes": {"50 °C": "no growth of Ru, with solid C favoured", "75 to 650 °C": "no growth of Ru"}, "°C": [100, 150, 200, 250, 300, 350, 400], "Ru in a cycle": [0, 0, 0, 0, 0, 0, 0], "Ru from the precursor alone, with no sink for its carbon": [0, 0, 0, 0, 0, 0, 0], "Ru from the precursor alone, if its residues can form solids, and its carbon graphite, with no barrier": [0, 0, 0, 0, 0, 0, 0], "C left in broken ligands by its first dose": [4.8, 2.5, 1.2, 1.2, 1.2, 1.2, 1.1], "at_400_°C_where_the_cycles_give_no_growth": {"left_on_each_nm2": {"N*": 4.0, "C*": 1.4}, "most_limiting_step": "The face is still slowly filling with C, of which the doses remove less than they bring."}}, "rev-vdW-DF2, if every adsorbate crowds every other": {"50 to 350 °C": "no growth of Ru, with solid C favoured", "375 to 425 °C": "self-limited growth, with solid C favoured", "450 to 650 °C": "self-limited growth"}}, "one_simulated_cycle": {"about": "Cycle 3 of rev-vdW-DF2's simulation at 375 °C, on each nm². Only the largest amounts are given.", "doses": [{"dose": "Ru(acac)3", "gases_given_off_less_taken_up": {"H2(g)": 9.7, "CO(g)": 6.8, "Ru(acac)3(g)": -1.1, "N2(g)": 0.35, "HCN(g)": 0.098}, "left_after_its_purge": {"N*": 4.8, "CHCC*": 4.4, "C*": 0.72, "C2*": 0.23}}, {"dose": "NH3", "gases_given_off_less_taken_up": {"H2(g)": 290, "NH3(g)": -200, "N2(g)": 93, "HCN(g)": 10}, "left_after_its_purge": {"N*": 5.6, "C*": 4.2}}]}, "simulated_window_up_to_400_°C": {"rev-vdW-DF2": "350 to 400 °C", "r²SCAN+rVV10": "400 °C", "optB88-vdW": "400 °C", "RPBE": "none", "agreement": "The functionals disagree on whether there is one.", "rev-vdW-DF2, if every adsorbate crowds every other": "none", "what the precursor's own deposition leaves of each window if its carbon can also become graphite with no barrier": {"rev-vdW-DF2": "none", "r²SCAN+rVV10": "none", "optB88-vdW": "none"}, "caveat": "Within rev-vdW-DF2's window, a long dose of the precursor by itself favours solid C. It might go on decomposing on that solid, which the model can't show, so a real window may end far lower.", "solids_within_a_cycle": "At 375 °C rev-vdW-DF2 favours solid C after Ru(acac)3, by 0.62 eV an atom. The model keeps such atoms on top, for another dose to remove, so a real film may be less pure, or that solid.", "self-limited growth, without the window's other conditions": {"rev-vdW-DF2": "300 to 400 °C", "r²SCAN+rVV10": "325 to 400 °C", "optB88-vdW": "350 to 400 °C", "RPBE": "none"}}}